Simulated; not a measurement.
{"material": "amorphous SiO₂/largely crystalline HfO₂ with an oxide layer of Sc", "family": "dipole layers between amorphous silica and largely crystalline hafnia", "design": {"dopant": "Sc", "codopant": null, "share": 50}, "added_cations_1e14_per_cm2": {"Sc": 7.26}, "method": "Learned potentials made this structure. NEP89 quenched the two films, and PET-MAD relaxed them, and then, with every mass set to 25 u, melted the middle of the stack at 5000 K, held it at 3200 K for 4.5 ps, cooled it to 1400 K in 9 ps and then to 100 K, and relaxed it. r²SCAN at 500 eV (PAW, Γ point, dipole correction) then relaxed it for up to 12 steps, towards 0.12 eV/Å. Atoms tagged 0 stayed where the potentials put them, and those tagged 2 moved as one body. The undoped stacks' and crystalline oxides' values were calculated beforehand in the DFT code, with the same PAW files. A threshold shift is the vacuum step of a blank, which is the same stack with a layer of HfO₂, less this stack's.", "check_against_measurements": "This method missed its check: for six elements, differences between mean shifts were 0.32 V off, where 0.25 was allowed and predicting no change gives 0.44. That supports a large change's direction, and not its size. The other quantities are unchecked. Measured with Sc alone, in other stacks: −0.05 V for a whole film of its oxide, with fixed charge taken out (Adachi et al., ECS Transactions 11(4), 157, 2007).", "limits": "There is no silicon channel, gate metal or fixed charge, and the layer was put at the interface by hand. The potentials have no explicit long-range electrostatics. PET-MAD's energies favour large dipoles more than r²SCAN's do, so it probably exaggerates differences between layers. The slab's free faces can set its gap. The melt's height is fixed by an assumed volume for each oxide, which the added thickness mostly repeats.", "note": "This is one small glass. Its step scatters from glass to glass by 0.6 to 1.2 V, depending on the layer, so only the mean of many is a prediction. A state's shares are as the DFT code divides it among the atoms, and another division would give other shares.", "zero_of_the_shifts": "The blank only adds HfO₂ to HfO₂, which should shift nothing, yet its vacuum step lies 0.26 ± 0.05 V from that of the stack with no layer, for an unknown cause. So the zero of these shifts is unsure by about that much, and those from the blank were mostly more negative than the measured ones. This layer's mean shift is negative from the blank and positive from the stack with no layer, so the calculation doesn't show which way it moves a threshold.", "threshold_shift_of_all_cells_V": {"mean": -0.062, "standard_error": 0.065, "cells": 127, "mean_from_the_stack_with_no_layer": 0.209}, "r2SCAN": {"vacuum_step_hafnia_less_silica_eV": -2.502, "slab_gap_eV": 3.517, "highest_filled_state_shares": {"O": 0.95, "Si": 0.03, "Hf": 0.0, "Sc": 0.03}, "lowest_empty_state_shares": {"O": 0.39, "Si": 0.0, "Hf": 0.61, "Sc": 0.0}, "threshold_shift_V": 1.119, "largest_force_left_eV_per_angstrom": 0.602, "dopants": {"Sc": {"effective_coordination_number": 5.0, "oxygen_bond_angstrom": 2.08, "share_of_its_oxygens_on_Si": 0.44, "share_of_its_oxygens_on_Hf": 0.59}}, "Si_O_Si_bridges": 41, "oxygens_on_one_Si": 14, "O_O_bonds": 0}, "structure_from_the_learned_potentials": {"cell_angstrom": [10.5, 10.5, 29.0], "elements": "O O O O O O O O Si O Si O O O Si O Si O O Si O Si O O Si Si Si O O O Si O O O Si O Si O O O Si O O O O O O O O Si Si Si Si O Si O O O O Si O O Si O Si O Si O O O Si Si Hf O O Hf Hf O O O O Hf O O O O O Hf O Hf O O O O Hf O O Hf O Hf O Hf O O O O O O Hf O O O O Hf Hf Hf O Hf O O Hf O O O Hf O Hf O O O Hf Hf O O Hf O Hf O O O Hf O Hf O O Sc O O O O Sc O O O Sc Sc Sc O Sc O O O Sc Sc", "tags": "00101010110110110010100000011110010101010110100010100010111100111010101121212222121221211112112121121212221122221211212211212212212211211112121111111111111111111111", "positions_angstrom": [[5.346, 7.885, 5.762], [6.791, 5.822, 6.163], [9.161, 0.178, 10.373], [0.037, 2.566, 6.978], [8.55, 9.1, 14.519], [3.437, 4.273, 8.397], [10.48, 8.038, 12.958], [1.665, 0.792, 6.01], [5.192, 1.448, 14.113], [7.661, 3.976, 13.081], [1.586, 2.216, 6.772], [7.571, 4.991, 10.457], [1.34, 9.954, 10.586], [2.336, 8.826, 7.509], [7.632, 0.549, 9.853], [1.985, 3.702, 10.295], [7.77, 0.373, 6.611], [4.191, 5.452, 6.139], [9.326, 1.504, 14.75], [1.474, 7.513, 7.985], [5.51, 3.821, 11.48], [8.383, 5.905, 6.432], [7.542, 0.557, 8.207], [5.347, 9.317, 7.959], [9.937, 8.491, 6.222], [5.214, 8.133, 9.074], [2.143, 9.734, 6.148], [0.164, 4.376, 12.189], [9.137, 0.56, 19.567], [6.222, 7.642, 10.226], [0.117, 0.519, 11.061], [5.153, 6.782, 8.158], [8.458, 3.424, 8.298], [5.243, 1.426, 12.473], [2.932, 2.97, 9.212], [6.852, 1.905, 10.35], [5.375, 6.476, 6.561], [5.436, 8.732, 12.613], [8.534, 5.994, 8.058], [3.842, 8.668, 9.887], [9.028, 3.075, 6.8], [1.087, 2.746, 14.003], [10.055, 4.616, 9.73], [8.937, 9.77, 6.312], [2.423, 7.794, 11.868], [9.098, 7.178, 5.686], [3.725, 9.862, 5.707], [1.899, 6.135, 7.206], [0.199, 2.086, 10.681], [8.52, 4.809, 9.168], [6.602, 8.594, 11.493], [2.922, 4.879, 6.966], [5.168, 9.394, 6.33], [10.449, 7.977, 7.677], [0.318, 1.326, 14.1], [0.84, 8.941, 5.444], [8.024, 8.174, 12.128], [6.218, 6.02, 12.655], [0.175, 0.486, 12.712], [0.433, 3.714, 10.758], [6.382, 10.398, 5.897], [2.355, 1.893, 8.159], [2.317, 8.586, 10.454], [4.143, 2.18, 10.026], [6.788, 4.725, 11.88], [8.192, 1.866, 6.103], [5.411, 2.271, 11.062], [2.261, 3.598, 6.175], [1.585, 7.441, 9.566], [8.988, 4.465, 5.948], [1.524, 7.7, 13.193], [8.932, 7.946, 13.457], [3.936, 2.478, 23.131], [6.703, 7.837, 19.915], [2.647, 4.231, 23.501], [7.934, 2.392, 19.427], [1.27, 4.23, 22.032], [0.148, 9.48, 21.735], [7.928, 5.973, 21.541], [7.922, 9.475, 21.54], [6.663, 2.506, 17.88], [3.932, 9.478, 23.132], [5.721, 7.573, 15.325], [5.401, 5.979, 21.734], [5.086, 7.728, 23.552], [6.487, 4.375, 15.704], [2.674, 9.478, 21.549], [5.466, 4.235, 17.437], [1.624, 4.348, 15.871], [0.14, 4.181, 17.373], [9.541, 2.693, 18.269], [7.892, 7.727, 23.493], [4.612, 0.032, 14.744], [6.42, 6.015, 17.944], [1.269, 7.731, 22.033], [1.579, 4.134, 19.915], [2.641, 0.728, 23.503], [3.025, 9.386, 19.398], [3.294, 8.056, 16.106], [3.938, 5.978, 23.129], [6.594, 0.768, 19.861], [6.521, 4.23, 22.026], [9.045, 8.017, 19.018], [10.333, 7.731, 23.556], [5.088, 4.229, 23.554], [2.644, 7.731, 23.505], [1.474, 0.824, 19.889], [4.162, 4.185, 19.31], [9.181, 9.478, 23.124], [2.678, 5.982, 21.548], [0.15, 2.48, 21.735], [5.397, 9.48, 21.736], [4.035, 5.618, 16.987], [9.183, 2.479, 23.125], [5.354, 0.834, 18.101], [4.383, 8.692, 14.268], [5.084, 0.73, 23.556], [2.827, 2.521, 19.334], [7.891, 0.731, 23.489], [10.331, 0.729, 23.553], [0.293, 7.457, 18.278], [7.066, 10.116, 17.539], [7.894, 4.232, 23.502], [7.18, 4.252, 19.859], [6.514, 0.73, 22.024], [7.924, 2.487, 21.541], [7.79, 9.53, 19.356], [0.153, 5.981, 21.74], [10.335, 4.228, 23.555], [9.539, 4.143, 15.72], [1.267, 0.73, 22.031], [9.182, 5.977, 23.127], [1.47, 2.405, 17.681], [9.542, 5.652, 18.365], [6.517, 7.73, 22.023], [3.906, 7.502, 19.184], [2.927, 5.761, 19.474], [4.463, 9.551, 17.887], [3.968, 0.802, 19.594], [2.676, 2.476, 21.549], [7.805, 6.162, 19.356], [5.398, 2.48, 21.736], [0.173, 0.848, 18.304], [1.472, 7.681, 19.913], [6.721, 9.971, 10.637], [6.815, 6.037, 14.498], [4.093, 2.367, 17.447], [4.165, 2.58, 14.629], [1.549, 5.825, 17.966], [8.728, 6.493, 14.149], [4.929, 7.543, 17.307], [1.713, 6.285, 13.995], [1.514, 9.489, 18.043], [6.678, 1.484, 14.846], [2.317, 6.257, 16.03], [0.321, 4.668, 14.059], [8.224, 0.006, 15.726], [9.878, 10.23, 16.882], [1.471, 9.294, 15.963], [1.375, 0.691, 15.225], [0.601, 7.532, 16.308], [2.261, 8.869, 14.061], [7.912, 3.13, 14.807], [2.503, 2.5, 15.621]]}, "structure_after_r2SCAN": {"cell_angstrom": [10.5, 10.5, 29.0], "elements": "O O O O O O O O Si O Si O O O Si O Si O O Si O Si O O Si Si Si O O O Si O O O Si O Si O O O Si O O O O O O O O Si Si Si Si O Si O O O O Si O O Si O Si O Si O O O Si Si Hf O O Hf Hf O O O O Hf O O O O O Hf O Hf O O O O Hf O O Hf O Hf O Hf O O O O O O Hf O O O O Hf Hf Hf O Hf O O Hf O O O Hf O Hf O O O Hf Hf O O Hf O Hf O O O Hf O Hf O O Sc O O O O Sc O O O Sc Sc Sc O Sc O O O Sc Sc", "tags": "00101010110110110010100000011110010101010110100010100010111100111010101121212222121221211112112121121212221122221211212211212212212211211112121111111111111111111111", "positions_angstrom": [[5.346, 7.885, 5.762], [6.791, 5.822, 6.163], [9.243, 0.249, 10.279], [0.037, 2.566, 6.978], [8.458, 9.045, 14.331], [3.437, 4.273, 8.397], [10.533, 8.2, 12.718], [1.665, 0.792, 6.01], [4.993, 1.359, 13.945], [7.806, 3.945, 13.134], [1.586, 2.216, 6.772], [7.631, 4.963, 10.507], [1.393, 10.016, 10.664], [2.336, 8.826, 7.509], [7.705, 0.61, 9.814], [2.014, 3.695, 10.304], [7.77, 0.373, 6.611], [4.191, 5.452, 6.139], [9.069, 1.399, 14.91], [1.474, 7.513, 7.985], [5.595, 3.794, 11.586], [8.383, 5.905, 6.432], [7.542, 0.557, 8.207], [5.347, 9.317, 7.959], [9.937, 8.491, 6.222], [5.214, 8.133, 9.074], [2.143, 9.734, 6.148], [0.255, 4.603, 12.08], [8.994, 0.886, 19.305], [6.306, 7.618, 10.125], [0.126, 0.562, 11.096], [5.153, 6.782, 8.158], [8.458, 3.424, 8.298], [5.188, 1.345, 12.33], [2.932, 2.97, 9.212], [6.912, 1.941, 10.347], [5.375, 6.476, 6.561], [5.628, 8.746, 12.422], [8.534, 5.994, 8.058], [3.882, 8.707, 9.886], [9.028, 3.075, 6.8], [0.658, 2.783, 13.955], [10.082, 4.599, 9.662], [8.937, 9.77, 6.312], [2.562, 7.807, 11.83], [9.098, 7.178, 5.686], [3.725, 9.862, 5.707], [1.899, 6.135, 7.206], [0.215, 2.15, 10.832], [8.52, 4.809, 9.168], [6.774, 8.586, 11.321], [2.922, 4.879, 6.966], [5.168, 9.394, 6.33], [10.449, 7.977, 7.677], [0.008, 1.322, 14.121], [0.84, 8.941, 5.444], [8.172, 8.081, 11.906], [6.354, 6.008, 12.724], [-0.053, 0.465, 12.746], [0.465, 3.774, 10.74], [6.382, 10.398, 5.897], [2.355, 1.893, 8.159], [2.357, 8.639, 10.438], [4.197, 2.238, 9.978], [6.893, 4.688, 11.955], [8.192, 1.866, 6.103], [5.45, 2.291, 11.016], [2.261, 3.598, 6.175], [1.59, 7.5, 9.576], [8.988, 4.465, 5.948], [1.53, 7.812, 13.079], [9.034, 7.976, 13.265], [3.716, 2.752, 22.705], [6.533, 8.114, 19.453], [2.428, 4.506, 23.075], [7.792, 2.597, 19.038], [1.051, 4.504, 21.605], [-0.071, 9.755, 21.309], [7.709, 6.248, 21.115], [7.703, 9.749, 21.114], [6.649, 2.564, 17.394], [3.713, 9.752, 22.706], [5.865, 7.739, 15.118], [5.182, 6.253, 21.308], [4.867, 8.002, 23.126], [6.277, 4.498, 15.587], [2.455, 9.753, 21.123], [5.48, 4.467, 17.44], [1.445, 4.533, 15.662], [0.048, 4.442, 17.208], [9.464, 2.942, 18.039], [7.673, 8.001, 23.067], [4.434, -0.103, 14.456], [6.433, 6.378, 17.483], [1.05, 8.005, 21.607], [1.352, 4.412, 19.408], [2.422, 1.003, 23.077], [2.783, 9.66, 19.049], [3.496, 7.936, 15.71], [3.719, 6.252, 22.703], [6.449, 0.978, 19.423], [6.302, 4.504, 21.6], [8.977, 8.17, 19.011], [10.114, 8.005, 23.13], [4.869, 4.503, 23.128], [2.425, 8.006, 23.079], [1.246, 1.102, 19.5], [3.993, 4.414, 19.235], [8.962, 9.752, 22.698], [2.459, 6.256, 21.122], [-0.069, 2.755, 21.309], [5.178, 9.755, 21.31], [3.921, 5.82, 17.105], [8.964, 2.754, 22.699], [5.142, 1.021, 17.746], [4.436, 8.562, 13.896], [4.865, 1.004, 23.13], [2.687, 2.782, 18.984], [7.672, 1.005, 23.063], [10.112, 1.004, 23.127], [0.093, 7.861, 17.857], [6.558, 9.982, 17.204], [7.675, 4.506, 23.076], [6.839, 4.492, 19.259], [6.295, 1.004, 21.598], [7.705, 2.762, 21.115], [7.779, 9.763, 18.888], [-0.066, 6.256, 21.314], [10.116, 4.502, 23.129], [9.317, 4.243, 15.636], [1.048, 1.004, 21.605], [8.963, 6.252, 22.701], [1.361, 2.547, 17.338], [9.374, 6.002, 17.902], [6.298, 8.004, 21.597], [3.776, 7.876, 18.877], [2.829, 6.055, 19.026], [3.87, 9.953, 17.271], [3.807, 1.022, 19.285], [2.457, 2.75, 21.123], [7.709, 6.48, 18.982], [5.179, 2.755, 21.31], [-0.024, 1.028, 17.925], [1.3, 7.992, 19.496], [6.845, 9.985, 10.553], [6.962, 6.149, 14.559], [4.053, 2.725, 17.281], [3.892, 2.425, 14.428], [1.349, 6.2, 17.629], [8.942, 6.519, 13.998], [4.975, 7.871, 17.087], [1.592, 6.393, 13.852], [1.233, 9.812, 17.736], [6.425, 1.437, 14.771], [2.256, 6.387, 15.808], [-0.008, 4.871, 13.922], [7.843, -0.136, 15.549], [9.198, 10.02, 17.176], [2.082, 9.529, 15.808], [1.079, 0.763, 15.274], [0.775, 8.013, 15.953], [2.283, 9.026, 13.85], [7.691, 3.118, 14.928], [2.202, 2.659, 15.351]]}, "run_times": ["melt and quench of 2 cells with the learned potential PET-MAD, 64 runs (164 atoms): 3,988 to 5,623 s each on 4 vCPUs (AMD EPYC).", "r²SCAN relaxation, 127 runs (164 atoms): 100 to 1,087 s each on 16 vCPUs (AMD EPYC, Intel Xeon).", "HSE06 single point, 4 runs (164 atoms): 388 to 533 s each on 16 vCPUs (AMD EPYC)."]}